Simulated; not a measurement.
{"formula": "U2FeAl20", "space_group": "I-42m", "property": "magnetic ground state among collinear orders", "method": {"name": "r²SCAN", "program": "dft", "known_error": "On compounds of Ce, Yb and the actinides in our tests, it told rightly whether a magnet has a net moment or is an antiferromagnet in 29 of 41, and gave moments to 30 of 43 that have no magnetic order."}, "notes": ["The moments are spins alone, and a site's is that within a sphere whose radius is about 0.4 of its atom's shortest bond.", "A label such as Al2 counts that element's sites, in the structure's order.", "The values with spin–orbit coupling rest on a further run, with no atom moved and the spins started along c. All the others leave it out. A small change in an actinide's spin doesn't show that the coupling matters little.", "r²SCAN puts the magnetic metals Cr, Fe and Co too low in energy beside many of their compounds, so one that has been made can seem unstable, most of all where that element is among its competing phases.", "A partly filled 5f shell has several states in r²SCAN, and a calculation can end in one that is up to 0.1 eV per atom above the lowest, with another gap and another ranking of the magnetic orders. In our tests, r²SCAN's volumes for metals with moments on uranium ran from 4% too small to 7% too large.", "The moments on uranium are the spins alone, without the orbital moment, which opposes the spin and is usually as large or larger. The real moments on uranium, and their order, may be quite different, and in many such metals they vanish.", "The fillings of the 5f orbitals in these states weren't compared, so some of the difference between them may not be a coupling of the spins.", "DFT can miss strong correlation in the 5f bands of uranium, so the real states at the Fermi level may be quite different.", "r²SCAN can give a metal moments that are too large, or that the real one lacks, and can choose the wrong order."], "caution": "Some of these results are doubtful; see the notes after them.", "structure": {"cell": {"a": 12.59, "c": 10.115}, "sites": [["U", "8i", 0.1649, 0.1649, 0.2511], ["Fe", "4c", 0, 0.5, 0], ["Al", "4d", 0, 0.5, 0.25], ["Al", "4e", 0, 0, 0.2663], ["Al", "8f", 0.1513, 0, 0], ["Al", "8g", 0.1538, 0, 0.5], ["Al", "8i", 0.2276, 0.2276, 0.523], ["Al", "16j", 0.0705, 0.3422, 0.392], ["Al", "16j", 0.0709, 0.341, 0.1058], ["Al", "16j", 0.0886, 0.2375, 0.7531]], "relaxed_in": "r²SCAN", "starting_structure": "a calculated one from the Materials Project"}, "values": {"magnetic_order": "antiferromagnetic", "kind_of_order_is_decided_in_this_method": true, "net_moment_μB_per_formula_unit": 0.0, "site_moments_μB": {"U": [2.09, -2.09], "Al2": [0.03, -0.03], "Al5": [0.03, -0.03]}, "with_spin_orbit": {"sizes_of_spin_moments_μB": {"U": 1.86}}, "without_it_on_the_same_k_points": {"sizes_of_spin_moments_μB": {"U": 2.07}}, "list_of_orders": [{"order": "the ground state's order (spins opposed in none of the U–U pairs at 5.83 Å, none at 5.91 Å and all at 6.50 Å)", "energy_meV_per_magnetic_atom": -14.1}, {"order": "spins opposed in all of the U–U pairs at 5.83 Å, all at 5.91 Å and half at 6.50 Å", "energy_meV_per_magnetic_atom": -9.4}, {"order": "spins opposed in none of the U–U pairs at 5.83 Å, half at 5.91 Å and none at 6.50 Å", "energy_meV_per_magnetic_atom": -8.2}, {"order": "spins opposed in half of the U–U pairs at 5.83 Å, half at 5.91 Å and half at 6.50 Å", "energy_meV_per_magnetic_atom": -7.7}, {"order": "parallel spins", "energy_meV_per_magnetic_atom": 0}]}, "ground_state": {"method": "r²SCAN", "program": "dft", "energy_above_hull_meV_per_atom": 51}, "notes_on_the_results": {"notes": ["By their coarse meshes of k-points, the list's energies can be several meV off.", "Spins are parallel out to 5.90 Å, and opposed in all of the U–U pairs at 6.53 Å and in all at 6.56 Å. The spins form (101) layers 1.3 to 2.6 Å apart, two up and two down.", "This is the lowest state found from 15 collinear starts. The list's distances and energies, per U, are from rougher runs with fewer k-points, on the structure relaxed from parallel spins. With the two compared states relaxed and with the full k-points, this state lies 21 meV per U below parallel spins. The list leaves out further states, from −3.9 up."]}}